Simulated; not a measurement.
{"subject": "A step of wet etching: the Si–Ge bond of SiH(GeH₃)₂–GeH₃, attacked in water by ClO⁻, as an oxidant, with 3 further water molecules", "context": "The cluster is a free molecule that stands for one site of SiGe, with no lattice to hold it. The etchant is met in alkaline hypochlorite. Clusters and etchants are crossed systematically, so this needn't be a workable etch, and one step's rate isn't a film's etch rate.", "cluster_smiles": "[GeH3][SiH:1]([GeH3])[GeH3:2]", "etchant_smiles": "[O-:3][Cl:4]", "numbered_atoms": "1 is the centre, 2 leaves it, and 3 or an atom like it attacks, and parts from 4. Protons on N, O, S and halogens are free to move, so the names are of the starting forms.", "total_charge": -1, "method": {"search": "A learned potential (OrbMol-v2), with a correction for the solvent that we fitted to DFT, searched at random for the complexes, intermediates and saddles, with protons passing directly or by way of the other molecules. It kept only paths on which the named etchant breaks the named bond, though a water may bind the centre too, and which leave the cluster's other bonds whole. So an attack by another of the molecules, on another bond or on a capping group may be faster. Most of that search ran on a quicker network that we taught to copy the potential, which then refined the lowest. All structures are closed shells, so no path by way of radicals, or of the solid's own electrons and holes, was searched.", "structures_and_vibrations": "B3LYP-D4 in PySCF, in a C-PCM continuum of water with SMD's radii (but at least 2 Å for metals), then converged the lowest candidates, followed each saddle downhill to both its ends by relaxations in short steps, and gave the vibrations, by differences of its forces. Its basis is def2-SVP on H to F, and def2-TZVP on heavier atoms without the main groups' f functions, with diffuse functions on N, chalcogens and halogens. Every structure, vibration and energy here is from DFT or beyond. ", "energies": "Final energies are single points by PySCF, in the def2-TZVPD basis with density fitting, in SMD's continuum of water at 25 °C, with SMD18's radii for Br and I and at least 2 Å for each metal. Elements past Kr have def2's scalar-relativistic core potentials, and there is no other relativity, no spin–orbit coupling and no counterpoise correction. The second continuum is C-PCM, with 1.2 times the van der Waals radii (1.32 Å for H, and at least 2.4 Å for metals) and no surface tensions. The values in a vacuum are on the same structures. There most ions with two or more negative charges don't bind their last electrons, which only the basis holds in. CCSD(T) is a composite estimate of its basis limit in a vacuum, with ωB97M-V's solvation energy added: Hartree–Fock in quadruple zeta, MP2's correlation extrapolated from triple and quadruple zeta (both by PySCF), and Psi4's DLPNO-CCSD(T) less its local MP2 in triple zeta, with its normal cut-offs, but for a tight one on pairs and looser ones on triples. The bases are jun-cc-pV(n+d)Z for H, B to F and Al to Cl, cc-pwCVnZ for the d block, and aug-cc-pwCVnZ less its highest diffuse shell for the heavier p block, with core potentials from Cu on. The d block's outer cores and the heavier p block's d shells are correlated, and other cores are frozen. On 14 small reactions of ours, the local approximation was 0.014 eV (0.6% of their mean size) from canonical CCSD(T) on average, and at most 0.04 eV (3%), and bound every complex a little too weakly.", "charges_and_bond_orders": "Charges, Wiberg's bond orders (both in intrinsic atomic orbitals) and frontier levels are ωB97M-V's in SMD. Atoms are numbered by their lines in that point's own structure, and angles are in degrees.", "free_energies": "A free energy adds to each method's energy the zero-point and thermal terms of a rigid rotor and harmonic oscillator, with Grimme's free-rotor entropy for soft modes, at 1 mol/L. Each state is the lowest arrangement that was found for it, with no symmetry number or entropy of conformers, so values are for one bond. Changes of conformer and of hydrogen bonds, the moves of protons away from an intermediate's centre or within the reactants' and products' complexes, and a metal's uptake of water are all taken to be fast.", "barriers_and_rates": "The barrier is the largest rise in free energy along the path, from the separate reactants, their complex, or any intermediate that is reached before that rise's top. B3LYP-D4, with estimated thermal terms, judges which minima off the path are so reached. But where such a minimum seemed deep enough to raise the barrier, and its way in lay within about 30 kJ/mol of that top, ωB97M-V at 25 °C settles it for all methods. Every method's barrier is along the path that is lowest by ωB97M-V, which needn't be its own lowest. Rates are Eyring's, with no tunnelling or recrossing. The continuum is that of pure water at 25 °C at every temperature, which is a rough stand-in for a hot or concentrated bath, and its own entropy is counted in the energy. Bringing molecules together costs a gas's entropy here, so a barrier from the separate reactants probably grows too fast with temperature, by roughly 15 kJ/mol in 100 K, and these rates give no reliable activation energy."}, "known_errors": "These calculations missed their check against measurements, in every method. On 31 measured rates of molecules in water, ωB97M-V's barriers are 13 kJ/mol (17%) off on average, which is over a hundredfold in rate. It orders 49 of 53 clearly different pairs of molecules' rates rightly, but its differences are about as far off as the measured ones are large. Against 19 etch rates of Si, Ge and their compounds, each taken as one site's barrier, it's 27 kJ/mol (30%) off, and orders only 16 of 21 clear pairs rightly, so it doesn't predict selectivities. Its 22 activation energies are 30 kJ/mol (51%) too low on average. No molecule tested an oxidation, fluoride's attack on Si, or any bond of Si or Ge but Si–O, and nothing tested HfO₂, ZrO₂, a low-k film or any III–V compound but AlN. For bonds of Ge, ωB97M-V rightly makes SiGe slower than Si in TMAH, but with a barrier 40 kJ/mol (46%) too high. That of Ge in H₂O₂ is 57 (83%) too high, which wrongly makes it slower than Si there, though it really etches far faster. The products' complex is the lowest oxidised form that was found, which may lie further steps beyond the last saddle. The search sought only the transfer of the oxidant's O, and not of its Cl, which may be much faster. In our own tests, three new searches in place of the one, with an earlier and less thorough way of following them up, moved 102 barriers by 4 kJ/mol (6%) on average, 13 of them by over 10, and by at most 26. Converging and vibrating the structures again in a triple-zeta basis on every atom moved 21 smaller cases' barriers by 1.2 kJ/mol (1.4%) on average, and by at most 4. The forces leave out the grid's response. Adding it, on a finer grid, moved 34 structures' free energies by 0.3 kJ/mol on average (0.4% of a typical barrier), and by at most 3.", "separate_reactants": {"about": "The zero of every level is the cluster alone at 1 mol/L, and the etchant together with its waters at 1 mol/L, each in the continuum.", "cluster": {"centre": "Si2", "centre's_charge": 0.14, "centre's_neighbours": [{"atoms": "Si2–Ge4", "group": "GeH₃, which leaves", "length_ang": 2.39, "bond_order": 0.99, "charge": 0.24}, {"atoms": "Si2–Ge1", "group": "GeH₃", "length_ang": 2.39, "bond_order": 0.99, "charge": 0.24, "angle_from_the_leaving_atom": 110}, {"atoms": "Si2–Ge3", "group": "GeH₃", "length_ang": 2.391, "bond_order": 0.99, "charge": 0.24, "angle_from_the_leaving_atom": 110}, {"atoms": "Si2–H8", "group": "H", "length_ang": 1.49, "bond_order": 0.96, "charge": -0.1, "angle_from_the_leaving_atom": 109}], "highest_filled_eV": -9.488, "lowest_empty_eV": 1.269}, "etchant_with_its_waters": {"molecules": "OCl⁻ + 3 H₂O", "highest_filled_eV": -9.177, "imaginary_modes_counted_as_real_per_cm": ["35i"]}}, "mechanism": "oxidation in several steps", "lowest_path_found": [{"point": "the reactants' complex", "molecules": "Ge₃SiH₁₀ + OCl⁻ + 3 H₂O", "free_energy_at_25_C_kJ_per_mol": {"ωB97M-V": 27.5, "PBE0-D3(BJ)": 28.7, "r²SCAN-D4": 28.1, "LC-ωPBE-D3(BJ)": 28.7, "ωB97M-V in C-PCM": 41.3}, "energy_without_thermal_terms_by_ωB97M-V_kJ_per_mol": -28.7, "centre": "Si2", "centre's_charge": 0.13, "centre's_neighbours": [{"atoms": "Si2–Ge4", "group": "GeH₃, which leaves", "length_ang": 2.391, "bond_order": 0.99, "charge": 0.25}, {"atoms": "Si2–Ge1", "group": "GeH₃", "length_ang": 2.391, "bond_order": 0.99, "charge": 0.25, "angle_from_the_leaving_atom": 110}, {"atoms": "Si2–Ge3", "group": "GeH₃", "length_ang": 2.392, "bond_order": 0.99, "charge": 0.24, "angle_from_the_leaving_atom": 115}, {"atoms": "Si2–H13", "group": "H", "length_ang": 1.491, "bond_order": 0.96, "charge": -0.1, "angle_from_the_leaving_atom": 107}], "imaginary_modes_counted_as_real_per_cm": ["16i", "4i"]}, {"point": "saddle 1", "what": "Between the two ends of its descents, Si2–O5 forms.", "unstable_mode_per_cm": "82i", "that_mode_mostly_changes": ["Si2–O5"], "free_energy_at_25_C_kJ_per_mol": {"ωB97M-V": 46.8, "PBE0-D3(BJ)": 51.1, "r²SCAN-D4": 45.5, "LC-ωPBE-D3(BJ)": 56.3, "ωB97M-V in C-PCM": 41.0}, "energy_without_thermal_terms_by_ωB97M-V_kJ_per_mol": -19.9, "centre": "Si2", "centre's_charge": 0.31, "centre's_neighbours": [{"atoms": "Si2–Ge4", "group": "GeH₃, which leaves", "length_ang": 2.388, "bond_order": 0.98, "charge": 0.22}, {"atoms": "Si2–Ge1", "group": "GeH₃", "length_ang": 2.467, "bond_order": 0.85, "charge": 0.1, "angle_from_the_leaving_atom": 96}, {"atoms": "Si2–Ge3", "group": "GeH₃", "length_ang": 2.398, "bond_order": 0.96, "charge": 0.21, "angle_from_the_leaving_atom": 117}, {"atoms": "Si2–O5", "group": "O(Cl)", "length_ang": 2.227, "bond_order": 0.19, "charge": -0.72, "hydrogen_bonds_accepted": 2, "angle_from_the_leaving_atom": 89}, {"atoms": "Si2–H13", "group": "H", "length_ang": 1.486, "bond_order": 0.93, "charge": -0.12, "angle_from_the_leaving_atom": 118}]}, {"point": "intermediate 1", "what": "an adduct", "molecules": "Ge₃SiH₁₀OCl⁻ + 3 H₂O", "free_energy_at_25_C_kJ_per_mol": {"ωB97M-V": 44.5, "PBE0-D3(BJ)": 47.6, "r²SCAN-D4": 38.7, "LC-ωPBE-D3(BJ)": 57.9, "ωB97M-V in C-PCM": 38.0}, "energy_without_thermal_terms_by_ωB97M-V_kJ_per_mol": -21.4, "centre": "Si2", "centre's_charge": 0.4, "centre's_neighbours": [{"atoms": "Si2–Ge4", "group": "GeH₃, which leaves", "length_ang": 2.413, "bond_order": 0.92, "charge": 0.19}, {"atoms": "Si2–Ge1", "group": "GeH₃", "length_ang": 2.394, "bond_order": 0.96, "charge": 0.19, "angle_from_the_leaving_atom": 117}, {"atoms": "Si2–Ge3", "group": "GeH₃", "length_ang": 2.518, "bond_order": 0.78, "charge": 0.04, "angle_from_the_leaving_atom": 92}, {"atoms": "Si2–O5", "group": "O(Cl)", "length_ang": 1.972, "bond_order": 0.31, "charge": -0.7, "hydrogen_bonds_accepted": 2, "angle_from_the_leaving_atom": 84}, {"atoms": "Si2–H13", "group": "H", "length_ang": 1.491, "bond_order": 0.9, "charge": -0.14, "angle_from_the_leaving_atom": 124}]}, {"point": "saddle 2", "what": "Between the two ends of its descents, Ge4–O5 forms, Si2–Ge4 breaks and O5–Cl6 breaks.", "unstable_mode_per_cm": "300i", "that_mode_mostly_changes": ["O5–Cl6", "Ge4–O5", "Si2–O5"], "free_energy_at_25_C_kJ_per_mol": {"ωB97M-V": 65.6, "PBE0-D3(BJ)": 58.1, "r²SCAN-D4": 34.0, "LC-ωPBE-D3(BJ)": 90.6, "ωB97M-V in C-PCM": 58.8}, "energy_without_thermal_terms_by_ωB97M-V_kJ_per_mol": 0.2, "centre": "Si2", "centre's_charge": 0.48, "centre's_neighbours": [{"atoms": "Si2–Ge4", "group": "GeH₃, which leaves", "length_ang": 2.474, "bond_order": 0.79, "charge": 0.18}, {"atoms": "Si2–Ge1", "group": "GeH₃", "length_ang": 2.395, "bond_order": 0.95, "charge": 0.18, "angle_from_the_leaving_atom": 116}, {"atoms": "Si2–Ge3", "group": "GeH₃", "length_ang": 2.515, "bond_order": 0.77, "charge": 0.06, "angle_from_the_leaving_atom": 88}, {"atoms": "Si2–O5", "group": "O(Cl)", "length_ang": 1.823, "bond_order": 0.43, "charge": -0.68, "hydrogen_bonds_accepted": 2, "angle_from_the_leaving_atom": 77}, {"atoms": "Si2–H13", "group": "H", "length_ang": 1.496, "bond_order": 0.89, "charge": -0.16, "angle_from_the_leaving_atom": 130}], "other_changing_bonds": [{"atoms": "Ge4–O5", "length_ang": 2.724, "bond_order": 0.1}, {"atoms": "O5–Cl6", "length_ang": 1.862, "bond_order": 0.84}]}, {"point": "the products' complex", "molecules": "Ge₃SiH₁₀O + Cl⁻ + 3 H₂O", "free_energy_at_25_C_kJ_per_mol": {"ωB97M-V": -367.7, "PBE0-D3(BJ)": -345.5, "r²SCAN-D4": -354.4, "LC-ωPBE-D3(BJ)": -359.8, "ωB97M-V in C-PCM": -361.4}, "energy_without_thermal_terms_by_ωB97M-V_kJ_per_mol": -435.3, "centre": "Si2", "centre's_charge": 0.73, "centre's_neighbours": [{"atoms": "Si2–Ge4", "group": "GeH₃(O), which leaves", "length_ang": 3.174, "bond_order": 0, "charge": 0.81}, {"atoms": "Si2–Ge1", "group": "GeH₃", "length_ang": 2.39, "bond_order": 0.97, "charge": 0.21}, {"atoms": "Si2–Ge3", "group": "GeH₃", "length_ang": 2.395, "bond_order": 0.95, "charge": 0.19}, {"atoms": "Si2–O5", "group": "O(Ge)", "length_ang": 1.667, "bond_order": 0.74, "charge": -0.94, "hydrogen_bonds_accepted": 2}, {"atoms": "Si2–H13", "group": "H", "length_ang": 1.491, "bond_order": 0.91, "charge": -0.15}], "imaginary_modes_counted_as_real_per_cm": ["7i"]}], "barrier": {"at_25_C_kJ_per_mol": {"ωB97M-V": 65.6, "PBE0-D3(BJ)": 58.1, "r²SCAN-D4": 45.5, "LC-ωPBE-D3(BJ)": 90.6, "ωB97M-V in C-PCM": 58.8}, "range_over_the_methods_kJ_per_mol": 45.1, "that_range_as_percent_of_ωB97M-V's_barrier": 69, "by_ωB97M-V_it_runs": "from the separate reactants to saddle 2", "its_parts_by_ωB97M-V_kJ_per_mol": {"energy_in_a_vacuum": -69.5, "the_continuum": 69.6, "zero_point_energy": 6.5, "thermal_enthalpy": -0.5, "minus_T_times_entropy": 59.4}, "the_same_rise_by_the_structures'_B3LYP-D4_kJ_per_mol": 59.7}, "rates": [{"celsius": 25, "barrier_by_ωB97M-V_kJ_per_mol": 65.6, "log10_of_the_rate_per_second_with_1_mol_per_L_of_etchant": {"ωB97M-V": 1.3, "PBE0-D3(BJ)": 2.6, "r²SCAN-D4": 4.8, "LC-ωPBE-D3(BJ)": -3.1, "ωB97M-V in C-PCM": 2.5}, "log10_of_the_dilute_rate_constant_from_the_separate_reactants_by_ωB97M-V_L_per_mol_s": 1.3}, {"celsius": 80, "barrier_by_ωB97M-V_kJ_per_mol": 76.1, "log10_of_the_rate_per_second_with_1_mol_per_L_of_etchant": {"ωB97M-V": 1.6, "PBE0-D3(BJ)": 2.7, "r²SCAN-D4": 4.6, "LC-ωPBE-D3(BJ)": -2.1, "ωB97M-V in C-PCM": 2.6}}], "net_reaction": {"about": "That bond's reaction with the neutral reagent, between separate molecules in the continuum with no explicit water, each at 1 mol/L but for water, which is pure. The path's own products may differ from these, as by taking up water. Against eight measured equilibria, ωB97M-V's net reactions are 28 kJ/mol (109%) too favourable for the four in which HF replaces a borate's OH, and 6 (47%) off on average for the rest.", "smiles": "OCl + [GeH3][SiH]([GeH3])[GeH3] >> Cl + [GeH3][O][SiH]([GeH3])[GeH3]", "free_energy_at_25_C_kJ_per_mol": {"ωB97M-V": -323.3, "PBE0-D3(BJ)": -303.2, "r²SCAN-D4": -316.1, "LC-ωPBE-D3(BJ)": -321.0, "CCSD(T)": -323.9, "ωB97M-V in C-PCM": -323.5}, "energy_without_thermal_terms_by_ωB97M-V_kJ_per_mol": -326.7}, "other_saddles_or_held_points": {"about": "These are the structures' own B3LYP-D4 energies, with no thermal terms, above the reactants' complex. None is on the paths above.", "list": [{"between": ["the reactants' complex", "the products' complex"], "is_a_saddle": true, "energy_kJ_per_mol": 22.7, "changing_bonds_ang": ["Si–Ge 2.48", "Si–O 1.83", "Ge–O 2.73", "O–Cl 1.87"]}]}, "starts_in_the_search": 8753, "series": ["Si–GeH₃, with H or GeH₃ on the centre, in which what changes is the number of GeH₃ groups on the centre", "SiH–GeH₃, with SiH₃ or GeH₃ on the centre, in which what changes is the number of GeH₃ groups on the centre", "MH with three M′H₃ groups, one of which leaves, in which what changes is the elements M and M′", "SiH(GeH₃)₂–GeH₃ with each etchant"], "structures_ang": {"the separate cluster": ["Ge -1.909 -0.690 0.993", "Si -0.333 0.466 -0.381", "Ge 1.278 1.575 0.994", "Ge 0.770 -1.084 -1.828", "H -2.629 0.277 1.957", "H -1.181 -1.755 1.840", "H -2.979 -1.405 0.141", "H -1.051 1.481 -1.202", "H 0.602 2.580 1.951", "H 2.040 0.540 1.848", "H 2.310 2.343 0.141", "H 1.814 -0.373 -2.716", "H 1.503 -2.151 -0.988", "H -0.236 -1.806 -2.750"], "the reactants' complex": ["Ge 3.265 -0.626 -1.156", "Si 0.952 -0.876 -1.708", "Ge 0.028 1.281 -2.171", "Ge -0.163 -2.088 0.025", "O -1.433 1.325 1.263", "Cl -2.014 2.914 1.452", "O -1.933 -0.102 3.463", "O 1.170 1.455 1.866", "O -3.394 0.079 -0.065", "H 3.428 0.281 0.083", "H 4.048 0.020 -2.319", "H 3.918 -1.988 -0.835", "H 0.858 -1.694 -2.952", "H -1.511 1.257 -2.244", "H 0.457 2.306 -1.105", "H 0.563 1.771 -3.536", "H 0.533 -3.453 0.225", "H -0.136 -1.338 1.368", "H -1.635 -2.369 -0.349", "H -1.756 0.454 2.651", "H -1.462 -0.930 3.285", "H 0.212 1.397 1.590", "H 1.674 1.175 1.088", "H -3.031 -0.778 -0.330", "H -2.639 0.529 0.411"], "saddle 1": ["Ge 0.966 -3.447 -0.863", "Si 0.859 -1.112 -0.076", "Ge -1.534 -0.986 0.028", "Ge 1.921 -0.137 -1.980", "O 0.677 0.928 0.799", "Cl 2.140 1.601 1.369", "O -2.103 3.422 1.524", "O -0.977 1.229 2.908", "O -0.458 2.840 -0.701", "H 0.395 -3.683 -2.293", "H 0.177 -4.453 0.031", "H 2.408 -4.037 -0.919", "H 1.667 -1.320 1.153", "H -2.136 0.423 -0.155", "H -2.137 -1.889 -1.074", "H -2.044 -1.530 1.383", "H 3.273 -0.831 -2.277", "H 2.189 1.381 -1.901", "H 1.024 -0.384 -3.217", "H -1.592 3.296 0.693", "H -1.797 2.676 2.085", "H -1.566 0.460 2.924", "H -0.362 1.059 2.143", "H -0.020 2.100 -0.194", "H -0.970 2.393 -1.391"], "intermediate 1": ["Ge -0.024 0.035 -2.797", "Si -0.192 1.113 -0.666", "Ge 1.215 3.064 -1.409", "Ge 1.429 0.501 1.013", "O -1.253 -0.345 0.133", "Cl -2.878 -0.533 -0.435", "O -0.254 -2.899 -0.026", "O -1.108 -3.236 2.656", "O -1.654 -0.460 2.857", "H -0.508 0.957 -3.943", "H 1.466 -0.269 -3.090", "H -0.791 -1.301 -2.936", "H -1.356 2.013 -0.421", "H 1.617 4.061 -0.273", "H 0.494 3.985 -2.448", "H 2.582 2.746 -2.096", "H 2.836 0.594 0.375", "H 1.398 1.535 2.166", "H 1.315 -0.897 1.662", "H 0.712 -2.837 -0.047", "H -0.561 -1.958 -0.016", "H -1.313 -2.292 2.833", "H -0.776 -3.222 1.731", "H -0.913 -0.009 3.288", "H -1.484 -0.348 1.890"], "saddle 2": ["Ge -0.040 0.027 -2.858", "Si -0.287 1.101 -0.731", "Ge 1.212 3.022 -1.354", "Ge 1.368 0.482 1.001", "O -1.130 -0.232 0.183", "Cl -2.883 -0.648 -0.288", "O -0.193 -2.847 -0.057", "O -1.133 -3.217 2.601", "O -1.617 -0.436 2.928", "H -0.345 0.991 -4.032", "H 1.428 -0.427 -3.048", "H -0.921 -1.228 -3.067", "H -1.462 2.023 -0.640", "H 1.636 3.949 -0.172", "H 0.503 3.987 -2.357", "H 2.560 2.659 -2.047", "H 2.753 0.636 0.323", "H 1.289 1.542 2.126", "H 1.345 -0.906 1.680", "H 0.776 -2.822 -0.038", "H -0.462 -1.900 -0.023", "H -1.314 -2.275 2.807", "H -0.779 -3.185 1.686", "H -0.876 -0.024 3.399", "H -1.427 -0.270 1.976"], "the products' complex": ["Ge 0.042 1.318 -2.111", "Si 1.097 1.436 0.030", "Ge 0.031 3.081 1.405", "Ge 1.774 -0.663 2.313", "O 1.003 -0.064 0.750", "Cl -1.798 -3.737 -0.375", "O 0.978 -2.313 -1.024", "O -1.758 -0.866 0.990", "O -2.525 -1.835 -2.788", "H 0.724 0.299 -3.045", "H -1.442 0.922 -1.960", "H 0.095 2.707 -2.783", "H 2.531 1.807 -0.139", "H 0.717 3.209 2.783", "H 0.077 4.464 0.721", "H -1.448 2.713 1.644", "H 3.255 -0.268 2.227", "H 1.032 0.052 3.449", "H 1.533 -2.173 2.278", "H 0.983 -1.534 -0.432", "H 0.135 -2.771 -0.817", "H -0.823 -0.605 0.889", "H -1.800 -1.763 0.592", "H -2.108 -0.990 -2.561", "H -2.303 -2.427 -2.032"]}, "run_times": ["search by a learned potential (OrbMol-v2) plus a model of solvation (25 atoms): 770 s on 32 vCPUs (AMD EPYC).", "convergence of saddles, with the descents to their ends, by B3LYP-D4 in C-PCM water, in PySCF, 3 runs (25 atoms): 1,125 to 1,816 s each on 8 vCPUs (Intel Xeon).", "relaxation of the lowest candidates by B3LYP-D4 in C-PCM water, in PySCF, 5 runs (15 to 25 atoms): 64 to 1,217 s each on 8 vCPUs (AMD EPYC, Intel Xeon).", "vibrations by B3LYP-D4 in C-PCM water, in PySCF, 5 runs (25 atoms): 581 to 969 s each on 32 vCPUs (AMD EPYC, Intel Xeon).", "def2-TZVPD single points in PySCF, in four functionals in SMD water, and in ωB97M-V also in C-PCM and a vacuum, 11 runs (2 to 25 atoms): 9 to 1,395 s each on 4 vCPUs (AMD EPYC).", "search by a learned potential (OrbMol-v2) plus a model of solvation, 3 runs (11 to 15 atoms): 77 to 164 s each on 16 vCPUs (AMD EPYC, Intel Xeon).", "relaxation of the lowest candidates by B3LYP-D4 in C-PCM water, in PySCF, 4 runs (2 to 14 atoms): 16 to 142 s each on 4 vCPUs (AMD EPYC, Intel Xeon).", "vibrations by B3LYP-D4 in C-PCM water, in PySCF, 2 runs (14 to 15 atoms): 179 to 197 s each on 16 vCPUs (AMD EPYC, Intel Xeon).", "vibrations by B3LYP-D4 in C-PCM water, in PySCF, 3 runs (2 to 11 atoms): 7 to 135 s each on 4 vCPUs (AMD EPYC).", "search by a learned potential (OrbMol-v2) plus a model of solvation, 2 runs (2 to 3 atoms): 9 to 51 s each on 4 vCPUs (AMD EPYC)."]}